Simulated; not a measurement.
{"formula": "CuMnO3", "space_group": "P-1", "property": "band gap", "method": {"name": "HSE06, without phonons or spin–orbit coupling", "program": "dft", "known_error": "In our tests on 44 magnetic insulators of 3d metals, HSE06 missed the measured gap, mostly an edge of absorption, by 0.7 eV on average, and was usually too wide."}, "notes": ["The least direct gap is taken within one spin.", "HSE06 can hold up moments and open a false gap in a compound that is really a metal, as many with one d electron or a mixed valence are.", "Coordinates of k are in the reciprocal axes of the conventional cell.", "The remaining notes are on the crystal's structure and ground state.", "r²SCAN binds monovalent Cu in oxides too weakly against divalent Cu and the metal, by about 0.1 eV for each Cu atom in our test against measurement. So it makes Cu₂O unstable against CuO and Cu, though the real one is stable.", "r²SCAN+U can choose the wrong magnetic order, or give one to a crystal that really has none."], "caution": "The crystal's structure or ground state is in some doubt; see the notes after the results.", "structure": {"cell": {"a": 4.806, "b": 4.93, "c": 5.175, "alpha": 65.58, "beta": 88.4, "gamma": 62.39}, "sites": [["Cu", "2i", 0.141, 0.2243, 0.4364], ["Mn", "2i", 0.3421, 0.8131, 0.0248], ["O", "2i", 0.0477, 0.002, 0.2417], ["O", "2i", 0.2947, 0.255, 0.7754], ["O", "2i", 0.4185, 0.3628, 0.2213]], "relaxed_in": "r²SCAN+U (U = 1.7 eV on Mn)", "starting_structure": "a calculated one from the Materials Project"}, "values": {"band_gap_eV": 2.32, "gap_type": "indirect", "valence_top_at": "zone-boundary point k = (0, 0.5, 0.5)", "conduction_bottom_at": "zone-boundary point k = (0, 0.5, 0)", "least_direct_gap_eV": 2.47, "least_direct_gap_at": "zone-boundary point k = (0, 0.5, 0)", "sizes_of_the_largest_moments_within_atomic_spheres_μB": {"Mn": 2.6, "Cu": 0.74, "O": 0.13}}, "ground_state": {"method": "r²SCAN+U", "program": "dft", "energy_above_hull_meV_per_atom": 11, "band_gap_eV": 0.16, "magnetic_order": "ferrimagnetic"}, "notes_on_the_results": {"notes": ["Both edges belong to the majority spin.", "The remaining notes are on the crystal's structure and ground state.", "The crystal's relaxation began in space group R-3 with 10 atoms in the primitive cell, and didn't keep that symmetry.", "The gap depends on the magnetic order: on the k-points of the final runs in r²SCAN+U, an order with opposed spins at +17.7 meV per Cu or Mn atom has a gap about 0.5 eV wider than the given order's."]}, "run_times": {"this_property": ["HSE06 single point with band energies, 2 runs (10 atoms, 80 k-points, bands at 7 k-points, spin-polarised): 28 to 34 s each on 16 vCPUs (AMD EPYC)."]}}